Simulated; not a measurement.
{"formula": "CeCrTiO6", "space_group": "P4_2nm", "property": "magnetocrystalline anisotropy and orbital moments", "method": {"name": "r²SCAN with spin–orbit coupling, in the projected form, by second variation, without the spins' canting", "program": "dft", "known_error": "Our tests hardly cover such a crystal, and so don't give its error. r²SCAN has no unique form for spins that can tilt. On 60 random magnets with small cells, in the DFT code but with older PAW data and coarser k-meshes, the spin–orbit part in its multicollinear form, which we trust less, differed from the projected form's by a median of 21%, and had the other sign for 6."}, "notes": ["The anisotropy field is 2K/M, the magnetic hardness is √(K/μ₀M²), and the bound on the energy product is for a coercivity as large as that field.", "The anisotropy is for 0 K, and includes the dipolar energy. We haven't tested the orbital moments against measurements.", "An element's sites are numbered as they come in the structure.", "The remaining notes are on the crystal's structure and ground state.", "r²SCAN+U can choose the wrong magnetic order, or give one to a crystal that really has none."], "caution": "Some of these results are doubtful; see the notes after them.", "structure": {"cell": {"a": 4.7, "c": 9.52}, "sites": [["Ce", "2a", 0, 0, 0], ["Cr", "2a", 0, 0, 0.3284], ["Ti", "2a", 0, 0, 0.6618], ["O", "4c", 0.1748, 0.1748, 0.494], ["O", "4c", 0.2094, 0.2094, 0.1848], ["O", "4c", 0.2161, 0.2161, 0.8111]], "relaxed_in": "r²SCAN+U (U = 1 eV on Ce, 1 eV on Cr and 1.4 eV on Ti)", "starting_structure": "a calculated one from the Alexandria database"}, "values": {"anisotropy_constant_MJ_per_m3": 0.086, "anisotropy_energy_meV_per_magnetic_atom": 0.056, "easy_axis": "c", "direction_is_clear_of_the_known_error": null, "anisotropy_field_T": 0.98, "magnetic_hardness_parameter": 1.48, "bound_on_the_energy_product_kJ_per_m3": 10, "spin_magnetisation_T": 0.22, "orbital_moments_μB": {"spins along c": {"Ce": -0.014, "Cr": -0.029}, "spins along a": {"Ce": -0.017, "Cr": -0.03}}}, "ground_state": {"method": "r²SCAN+U", "program": "dft", "energy_above_hull_meV_per_atom": 182, "magnetic_order": "ferromagnetic"}, "notes_on_the_results": {"notes": ["These values may be far off, even in sign, since it is an insulator whose Cr has 2 of one spin's d orbitals, and none of the other's, over 80% full.", "Spin–orbit coupling is added to the collinear state by second variation. In r²SCAN the spin moments within atomic spheres are Ce 0.06, Cr 1.71, Ti 0.06, O3 −0.08 μB. This calculation leaves out the U, so its moments and gap differ from the ground state's. Without spin–orbit coupling, and on a rough k-mesh, the gap is about 0.4 eV.", "The easy axis comes out as c. Spins at right angles to it, along a, cost 0.056 meV per magnetic atom more, so K = 0.086 MJ/m³. In our tests on insulators semilocal functionals have missed by as much as this K, so which direction is easiest is in some doubt.", "In meV per magnetic atom, the energy along a less that along c is made of +0.053 from spin–orbit coupling in second variation and +0.004 from the dipolar fields between the atoms (without a sample's shape). Half the change in each element's spin–orbit energy is Ce −0.020, Cr +0.075, Ti −0.003, O +0.001. That splits what two elements cause together equally between them, and would add up to the first part if second order were exact.", "Orbital moments are means over a site's atoms, projected on orthogonalised (Löwdin) atomic orbitals, in second variation, and positive where parallel to the atom's spin.", "The dipolar part is summed over the spin density of the run without spin–orbit coupling. It leaves out each atom's field on itself, taking an atom to be all the points that lie nearest to it.", "In its projected form, r²SCAN sees the spin density only along the direction that is being tested, so a tilt of the spins away from that direction has no exchange field. Symmetry lets the spins cant when they lie along some of these directions. The projected form leaves out the energy of that canting, which can exceed the whole anisotropy, and reverse its sign. Second variation in the multicollinear form, which includes canting but can also give an ion a false anisotropy, above all one of spin ½, would make the whole energy along a less that along c +0.074 meV per magnetic atom, in place of +0.056.", "The finest k-mesh has 512 points, with a smearing of 0.05 eV. The directions are compared by their free energies at that smearing. The PAW data and the cutoff, of 594 eV, are the defaults of the DFT code.", "The remaining notes are on the crystal's structure and ground state.", "In our tests on oxides of tetravalent or pentavalent Cr, so narrow a gap in r²SCAN with a U was typically a quarter of HSE06's. So it may be several times too narrow, though the only one that we could set against measurement was too wide."]}, "run_times": {"this_property": ["r²SCAN single point (18 atoms, 64 k-points, spin-polarised): 29 s on 4 vCPUs (Intel Xeon).", "NumPy and SciPy, dipolar sum over the spin density: 14 s on 4 vCPUs (Intel Xeon).", "r²SCAN single point with force-theorem magnetic anisotropy, continued from the converged state, 3 runs (18 atoms, 64 k-points, spin-polarised): from 76 s to 4.1 min (512-point k-mesh for the non-self-consistent bands) on 4 vCPUs (Intel Xeon), summing to 8.9 min.", "Together these used 38 vCPU-minutes."]}}